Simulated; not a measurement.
{"formula": "Ba2HfTe2S2", "space_group": "I4/mmm", "property": "relaxed structure and formation energy", "method": {"name": "r²SCAN+rVV10", "program": "dft", "known_error": "On compounds with a large volume per atom in our tests, it missed measured formation enthalpies by 0.06 eV per atom and volumes by 1.7% on average. Its competing phases and elements may have used one too. Put on one zero, their energies agreed within 0.13 meV per atom in nine of ten, but about one magnetic run in fifty ended in another state."}, "notes": ["A learned potential took the relaxation's first steps, and DFT finished it. No distortion of lower symmetry was looked for, except any that an order of spins or orbitals brings, so the crystal may be unstable against one.", "The values with spin–orbit coupling rest on a further run, with no atom moved. All the others leave it out.", "The hull is built from a list of measured and predicted phases of these elements, in the same method. Most of those were relaxed by a learned potential and then loosely by DFT, which in a few left the potential's cell as it was.", "In our tests the cohesive energies of 22 transition metals missed by 0.4 eV per atom on average, and a compound carries its elements' errors in proportion.", "The formation energy is relative to bcc Ba, hcp Hf, trigonal Te and orthorhombic S₈.", "Our list of phases has no other structure of this formula, so none was compared.", "Its two gaps alone don't show whether spin–orbit coupling has inverted the bands.", "With spin–orbit coupling a gap in r²SCAN+rVV10 is usually too narrow, unless the bands are inverted, so it needn't be nearer the real one than the gap without."], "caution": "Some of these results are doubtful; see the notes after them.", "structure": {"cell": {"a": 4.995, "c": 17.385}, "sites": [["Ba", "4e", 0, 0, 0.3689], ["Hf", "2a", 0, 0, 0], ["Te", "4e", 0, 0, 0.1674], ["S", "4c", 0, 0.5, 0]], "relaxed_in": "r²SCAN+rVV10", "before_relaxation": {"source": "a guess, made by putting other elements into another crystal's structure, and relaxing or resizing it with learned potentials", "space_group": "I4/mmm", "cell": {"a": 5.026, "c": 17.424}, "sites": [["Ba", "4e", 0, 0, 0.3699], ["Hf", "2a", 0, 0, 0], ["Te", "4e", 0, 0, 0.1672], ["S", "4c", 0, 0.5, 0]]}}, "values": {"formation_energy_eV_per_atom": -2.037, "energy_above_hull_meV_per_atom": 0, "cohesive_energy_eV_per_atom": 5.22, "band_gap_eV": 0.45, "gap_is_direct": true, "least_direct_gap_eV": 0.45, "density_g_per_cm3": 5.91, "volume_Å3_per_atom": 30.98, "magnetic_order": "none", "formation_energy_with_spin_orbit_eV_per_atom": -2.033, "band_gap_with_spin_orbit_eV": 0.23, "least_direct_gap_with_spin_orbit_eV": 0.23, "dimensions_of_bonding": 3, "is_polar": false, "nearest_neighbours_Å": {"Hf–S": 2.5, "Hf–Te": 2.91, "Ba–S": 3.38}, "neighbours": {"Ba": "4 S at 3.38 Å and 5 Te (1 at 3.50 and 4 at 3.59 Å)", "Hf": "4 S at 2.50 Å and 2 Te at 2.91 Å [HfS₄Te₂ octahedron]", "Te": "1 Hf at 2.91 Å and 5 Ba (1 at 3.50 and 4 at 3.59 Å)", "S": "2 Hf at 2.50 Å (180° apart) and 4 Ba at 3.38 Å"}, "lowest_mixture_of_other_formulas": [{"formula": "BaTe", "space_group": "Fm-3m", "share_of_atoms": 0.571, "formation_energy_eV_per_atom": -2.114, "structure_is_from": "the Materials Project"}, {"formula": "HfS2", "space_group": "P-3m1", "share_of_atoms": 0.429, "formation_energy_eV_per_atom": -1.806, "structure_is_from": "the Materials Project"}], "energy_above_that_mixture_meV_per_atom": -55}, "notes_on_the_results": {"notes": ["With a gap as narrow as this crystal's, r²SCAN+rVV10 can put the wrong valley lowest, as it does in Ge.", "Through its 5 Te and 4 S, Ba shares faces with 5 Ba and 4 Hf, edges with 4 Ba, and corners with 8 Ba and 1 Hf. Through its 2 Te and 4 S, Hf shares faces with 8 Ba, and corners with 2 Ba and 4 Hf (Hf–S–Hf 180°).", "The relaxed crystal is itself among the listed phases, one built by analogy with a form of Ba₂HfSe₂S₂.", "No moments survive from a start with parallel spins.", "The band gap is direct, at Γ.", "In r²SCAN+rVV10, a gap as narrow as this crystal's is often half the real one, or less."]}, "run_times": {"relaxation_and_ground_state": ["The learned potential PET-MAD, first guess at the structure, which DFT may not use (7 atoms): 16 s on 4 vCPUs (AMD EPYC).", "r²SCAN+rVV10 single point, 4 runs (7 atoms): from 8 s (75 k-points) to 13 s (256 k-points) on 4 vCPUs (AMD EPYC), summing to 43 s.", "r²SCAN+rVV10 relaxation (7 atoms, 100 k-points, 5 steps): 14 s on 4 vCPUs (AMD EPYC).", "r²SCAN+rVV10 single point with band energies, 2 runs (7 atoms, 100 k-points): 10 s (bands at 3 k-points) and 19 s (bands at 60 k-points) on 4 vCPUs (AMD EPYC).", "r²SCAN+rVV10+SOC single point with band energies, 2 runs (7 atoms, 75 k-points): 10 s (bands at 8 k-points) and 11 s (with a search for the band edges over many further k-points) on 16 vCPUs (AMD EPYC).", "Together these used 12 vCPU-minutes."]}}